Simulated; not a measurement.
{"formula": "KLiPbSe2", "space_group": "C2/m", "property": "spin–orbit splittings at the band edges", "method": {"name": "r²SCAN with spin–orbit coupling", "program": "dft", "known_error": "In our tests on 11 semiconductors with no atom heavier than tellurium, r²SCAN's split-off energies were typically 5% under the measured ones (in Carrier and Wei, arXiv:cond-mat/0403409), while its gaps are usually too narrow, and its spin splittings have had only one test against measurement (Sakano et al., arXiv:1205.3005)."}, "notes": ["The bands, and so the gap, were made self-consistent with spin–orbit coupling, with no atom moved.", "The crystal has an inversion, which with time reversal keeps every level twofold, so no band's spins are split.", "Coordinates of k are in the reciprocal axes of the conventional cell.", "The remaining notes are on the crystal's structure and ground state.", "Without spin–orbit coupling, the gap in r²SCAN+rVV10 of a compound of Pb, Bi or Po can be far wider than the real one, as it is in PbTe and Bi₂Te₃.", "With spin–orbit coupling a gap in r²SCAN+rVV10 is usually too narrow, so it needn't be nearer the real one than the gap without."], "caution": "The crystal's structure or ground state is in some doubt; see the notes after the results.", "structure": {"cell": {"a": 15.182, "b": 4.343, "c": 8.814, "beta": 82.56}, "sites": [["K", "4i", 0.1954, 0, 0.201], ["Li", "4i", 0.1901, 0, 0.5794], ["Pb", "4i", 0.4648, 0, 0.2408], ["Se", "4i", 0.1355, 0, 0.8662], ["Se", "4i", 0.3632, 0, 0.5265]], "relaxed_in": "r²SCAN+rVV10", "starting_structure": "a calculated one from the Alexandria database"}, "values": {"r²SCAN_gap_without_the_coupling_eV": 1.75, "r²SCAN_gap_with_the_coupling_eV": 1.59, "valence_top_at": "near k = (0, 0.04, 0.5)", "conduction_bottom_at": "zone-boundary point k = (1, 0, 0)", "valence_spin_splitting_meV": 0, "valence_spin_splitting_coefficient_α_eV_Å": 0, "conduction_spin_splitting_meV": 0, "conduction_spin_splitting_coefficient_α_eV_Å": 0}, "ground_state": {"method": "r²SCAN+rVV10", "program": "dft", "energy_above_hull_meV_per_atom": 55, "magnetic_order": "none"}, "notes_on_the_results": {"notes": ["Without the coupling, neither edge is a threefold level that lies clear of the other bands, so no split-off energy is given.", "The remaining notes are on the crystal's structure and ground state.", "The crystal's relaxation moved far from the starting structure."]}, "run_times": {"this_property": ["r²SCAN single point, 2 runs (10 atoms): 7 s (36 k-points) and 13 s (144 k-points) on 4 vCPUs (AMD EPYC).", "r²SCAN single point with band energies (10 atoms, 36 k-points, bands at 86 k-points): 12 s on 16 vCPUs (Intel Xeon).", "r²SCAN single point with band energies, 2 runs (10 atoms, 36 k-points): 9 s (bands at 15 k-points) and 10 s (bands at 25 k-points) on 4 vCPUs (AMD EPYC).", "r²SCAN+SOC single point with band energies (10 atoms, 36 k-points, with a search for the band edges over many further k-points): 11 s on 16 vCPUs (Intel Xeon).", "Together these used 8.7 vCPU-minutes."]}}